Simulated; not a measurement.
{"formula": "TiMn6Al6", "space_group": "Imm2", "property": "relaxed structure and formation energy", "method": {"name": "r²SCAN", "program": "dft", "known_error": "On magnetic metals in our tests, it missed measured formation enthalpies by 0.08 eV per atom and volumes by 2% on average. Its competing phases and elements may have used any of our builds. Put on one zero, their energies agreed within 0.13 meV per atom in nine of ten, but about one magnetic run in fifty ended in another state."}, "notes": ["A learned potential took the relaxation's first steps, and DFT finished it. No distortion of lower symmetry was looked for, except any that an order of spins or orbitals brings, so the crystal may be unstable against one.", "The hull is built from a list of measured and predicted phases of these elements, in the same method. Most of those were relaxed by a learned potential and then loosely by DFT, which in a few left the potential's cell as it was.", "In our tests the cohesive energies of 22 transition metals missed by 0.4 eV per atom on average, and a compound carries its elements' errors in proportion.", "The states at the Fermi level are averaged over about 0.1 eV.", "A label such as Mn1 counts that element's sites, in the structure's order.", "The formation energy is relative to ω-Ti (lower in r²SCAN than its usual form), antiferromagnetic δ-Mn (lower in r²SCAN than its usual form) and fcc Al.", "Our list of phases has no other structure of this formula, so none was compared.", "r²SCAN can give a metal moments that are too large, or that the real one lacks, and can choose the wrong order."], "values": {"formation_energy_eV_per_atom": -0.222, "energy_above_hull_meV_per_atom": 113, "cohesive_energy_eV_per_atom": 3.73, "band_gap_eV": 0.0, "states_at_fermi_level_per_eV_per_atom": 0.34, "unenhanced_sommerfeld_coefficient_mJ_per_K2_per_mol_of_atoms": 0.81, "density_g_per_cm3": 4.7, "volume_Å3_per_atom": 14.65, "magnetic_order": "antiferromagnetic", "kind_of_order_is_decided_in_this_method": true, "net_moment_μB_per_formula_unit": 0.0, "dimensions_of_bonding": 3, "is_polar": true, "nearest_neighbours_Å": {"Mn–Mn": 2.46, "Mn–Al": 2.57, "Ti–Al": 2.85}, "neighbours": {"Ti": "8 Al at 2.85 to 3.06 Å and 12 Mn (2 at 3.21, 6 at 3.29 and 4 at 3.37 Å)", "Mn1": "4 Mn (2 at 2.46 and 2 at 2.62 Å), 6 Al (3 at 2.58, 2 at 2.62 and 1 at 2.72 Å) and 2 Ti at 3.21 and 3.29 Å [distorted icosahedron]", "Mn2": "4 Mn (1 at 2.46, 2 at 2.52 and 1 at 2.62 Å), 6 Al at 2.57 to 2.69 Å and 2 Ti at 3.29 and 3.37 Å [distorted icosahedron]", "Al1": "6 Mn at 2.58 to 2.72 Å, 5 Al (1 at 2.82, 2 at 3.00 and 2 at 3.19 Å) and 1 Ti at 2.89 Å", "Al2": "6 Mn (2 at 2.57 and 4 at 2.58 Å), 5 Al at 2.84 to 3.19 Å and 2 Ti at 2.85 and 3.06 Å", "Al3": "6 Mn (4 at 2.62 and 2 at 2.64 Å), 5 Al at 2.72 to 3.01 Å and 1 Ti at 3.05 Å"}, "lowest_mixture_of_other_formulas": [{"formula": "MnAl", "space_group": "P4/mmm", "share_of_atoms": 0.65, "formation_energy_eV_per_atom": -0.324, "structure_is_from": "the Materials Project"}, {"formula": "Ti3Mn8Al5", "space_group": "I4/mmm", "share_of_atoms": 0.274, "formation_energy_eV_per_atom": -0.321, "structure_is_from": "our own calculations"}, {"formula": "TiAl2", "space_group": "I4_1/amd", "share_of_atoms": 0.077, "formation_energy_eV_per_atom": -0.471, "structure_is_from": "the Materials Project"}], "energy_above_that_mixture_meV_per_atom": 113}, "structure": {"cell": {"a": 8.591, "b": 8.817, "c": 5.03}, "sites": [["Ti", "2a", 0, 0, 0], ["Mn", "4c", 0.2399, 0, 0.4893], ["Mn", "8e", 0.2478, 0.2541, 0.2213], ["Al", "4c", 0.3359, 0, 0.0041], ["Al", "4d", 0, 0.176, 0.4754], ["Al", "4d", 0, 0.3455, 0.9565]], "relaxed_in": "r²SCAN", "before_relaxation": {"source": "a guess, made by putting other elements into a known structure and scaling its cell", "space_group": "Immm", "cell": {"a": 5.024, "b": 8.334, "c": 8.496}, "sites": [["Ti", "2a", 0, 0, 0], ["Mn", "4j", 0.5, 0, 0.24], ["Mn", "8k", 0.25, 0.25, 0.25], ["Al", "4g", 0, 0.3438, 0], ["Al", "4h", 0, 0.3117, 0.5], ["Al", "4i", 0, 0, 0.3382]]}}, "notes_on_the_results": {"notes": ["The crystal's relaxation began in space group Immm with 13 atoms in the primitive cell, and didn't keep that symmetry.", "Against the structure on which the magnetic orders were first compared, the lowest one's relaxation shifts atoms by up to 0.13 Å."]}, "run_times": {"relaxation_and_ground_state": ["The learned potential PET-OMat, first guess at the structure, which DFT may not use (13 atoms): 9 s on 4 vCPUs (AMD EPYC).", "r²SCAN single point (13 atoms, 48 k-points, spin-polarised): 24 s on 4 vCPUs (AMD EPYC).", "r²SCAN relaxation, 3 runs (spin-polarised): from 18 s (13 atoms, 256 k-points, 7 steps) to 40 s (26 atoms, 90 k-points, 8 steps) on 16 vCPUs (AMD EPYC), summing to 96 s.", "r²SCAN single point, 7 runs (13 atoms, 160 k-points, light settings): from 9 s to 27 s (spin-polarised) on 4 vCPUs (AMD EPYC), summing to 2.4 min.", "r²SCAN single point, 26 runs (spin-polarised): from 9 s (13 atoms, 160 k-points, light settings) to 41 s (26 atoms, 224 k-points) on 16 vCPUs (AMD EPYC), summing to 6.3 min.", "r²SCAN single point with band energies (26 atoms, 224 k-points, bands at 116 k-points, spin-polarised): 91 s on 16 vCPUs (AMD EPYC).", "Together these used 2.7 vCPU-hours."]}}